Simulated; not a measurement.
{"property": "capture of carriers at a defect's level", "host": "bixbyite In₂O₃", "formula": "In2O3", "space_group": "Ia-3", "defect": "Ga on a site of In next to Zn on a site of In", "symbol": "Ga_In–Zn_In", "level": "(0/-1)", "lies_on": "site 1 of In's 2 kinds (6 O at a mean 2.18 Å in the crystal) and site 2 of In's 2 kinds (6 O at a mean 2.19 Å in the crystal)", "series": ["Capture at the levels of Ga_In–Zn_In in bixbyite In₂O₃", "Capture at the (0/-1) level of Ga_In in bixbyite In₂O₃, alone and with a neighbouring defect", "Capture at the (0/-1) level of Zn_In in bixbyite In₂O₃, alone and with a neighbouring defect"], "method": "Every value is calculated by DFT, and not measured, in our plane-wave PAW DFT code. Each is under its method's name: the screened hybrid HSE06; DD-r²SCAN, which is r²SCAN with a share of 1/ε∞ = 0.232 of unscreened exact exchange; the middle-range hybrid HISS; or plain r²SCAN, whose gap is too narrow. The cell has 160 sites, on r²SCAN's lattice, with one mean-value k-point and smooth cutoffs centred on 510 eV (HSE06 and HISS) and 540 eV (DD-r²SCAN and r²SCAN). Each charge's start came from a search of many sites, shapes and spins in r²SCAN and HSE06, on an earlier build. HSE06 relaxed those starts. To find two states that a downhill path joins, one charge's structure is then given the other charge and relaxed. Each method relaxed both states at those spins, and followed each along the line through the minima, with closed shells kept unpolarised. Lower electronic states were searched for at both minima's structures, and not at the other points. The points take a looser SCF tolerance than the default, which moved a test's energy by under 0.2 meV. Where the carrier leaves its orbital on the defect, the difference of the two curves is extended as a straight line. Levels have Kumagai and Oba's correction (Phys. Rev. B 89, 195205), and count from that method's own band edges. The ions beyond the cell are added, as a second vibration that a point charge displaces, to the relaxation energies, Huang–Rhys factors, light, barriers and cross-sections. Cross-sections follow Alkauskas, Yan and Van de Walle (Phys. Rev. B 90, 075202), on each method's anharmonic curves. All take HSE06's electron–phonon coupling with the bands within 26 meV of the edge, uncorrected for the cell's charge, and a point charge's Sommerfeld factor at HSE06's harmonic mean mass. That analysis is by our own code. There is no spin–orbit coupling, dispersion term, vibrational entropy or narrowing of the gap by vibrations.", "lab_check": {"result": "This kind missed most of the marks that were set before it was compared with measurements. Only its levels passed. The figures are HSE06's, mostly for Si, Ge and GaN, and no gate oxide or silicon nitride was checked.", "levels": "Passed in HSE06 and DD-r²SCAN, and missed in the other two. 55 of 57 were found, and missed by 0.13 eV on average (10% of the gap), and by up to 0.67. DD-r²SCAN's missed by 0.13, HISS's by 0.18 and r²SCAN's by 0.28. Differences within a host missed by 0.14 eV, which is 90% of their mean size, though those over 0.2 eV had the right sign in 93% of pairs. The only three in oxides (Ga₂O₃ and ZnO) were all about 0.4 eV too shallow (34 to 71% of their depth). HSE06's gaps of GaN and AlN are 8% too narrow, and the other hybrids' 5 to 16% too wide. Oxides' gaps may be further off.", "relaxation_energies": "Missed. 20 were too large by 0.17 eV on average (53% of the measured mean), as an offset and not a factor, and the other hybrids' were larger still. In GaN about 0.07 eV of that comes from how the measured ones are defined. Changes within a host were good to 28%, and those over 0.1 eV had the right sign in 96% of pairs. Ten phonon energies were 37% too low, largely as they leave out the ions beyond the cell.", "light": "Missed. All 16 energies were too low, by 0.45 eV on average (17%; DD-r²SCAN's missed by 12% and HISS's by 11%) and by up to 1.3 in ZnO, though changes over 0.2 eV within a host all had the right sign. Ten widths in GaN were within 11% on average, but their order was unreliable.", "cross_sections": "Missed badly. 30 of 44 got a value. The 16 that release under three times their relaxation energy were off by a median factor of 10, and by up to 10⁵. The other 14 were off by a median factor of about 6,000, and by up to 10¹⁰ or more, nearly all too low, as were all 7 at attractive centres.", "barriers": "Missed. The cross-sections' own had a value for only 11, which missed by 0.02 eV on average, or as much as their size. Of the 16 classical barriers on the curves, 8 were under 0.1 eV, and the rest were 0.12 to 2.3 eV. So a high barrier or a small cross-section here doesn't show that the real capture is slow."}, "known_error": "A random sample, of 69 levels of 25 defects, was repeated in HSE06 in a cell about twice as large, at one k-point. In gaps over 2 eV the levels moved by 0.3% of the gap on average, the relaxation energies by 1.5% of their mean and the barriers by 5% of theirs. In narrower gaps those were 1.3%, 7% and 27%, the last mostly in a few cases. Cross-sections typically moved under twofold, but at worst by over 10⁵ (in Ge). By the later, fuller set of those repeats, about one in nine distances between the minima, and one in seven Huang–Rhys factors, moved by 10% or more. Searching 26 crossings in all coordinates changed their barriers by about 20% of their mean, and lowered 5 by over 0.1 eV. In a small cell, VASP's HSE06 repeated 172 sums of the two relaxation energies to 0.3% of their mean in the wider gaps, and to 0.5% in the narrower. In one more it ended in another electronic state, and was 55% higher. A barrier that rests on an extended curve is rough. Searching 61 defects again, with three times the random moves, found a lower state at 7 of their 183 stable charges (4%).", "definitions": "Q is the mass-weighted distance along the straight line from the higher charge's minimum (x = 0) to the lower's (x = 1). A charge's relaxation energy is its energy at the other's structure above its own minimum. Its phonon energy is from the cell's curvature along Q about that minimum, and its Huang–Rhys factor counts the phonons in its relaxation. A barrier on the curves is the least classical energy at which the two states meet, with the carrier at its band's edge. Tunnelling or a crossing off the line can make a real activation energy far lower, and a repulsive centre's field adds to it. Marcus's is (released − λ)²/4λ, for the mean relaxation energy λ, where the two are within twofold. A capture is inverted if it releases more than the final charge's relaxation energy. Light's energies are vertical ones, between the level and that band's edge. They're given where they lie in the gap and both charges keep the carrier on the defect, and don't show that it glows. A width is at half height, for a Gaussian. It takes one vibration along the line for all those in the cell, and so is narrower than they would give wherever soft and stiff ones both take part. A cross-section is for direct capture by many phonons alone, into one final structure, and is the coefficient over √(3kT/m), with the density-of-states mass. It leaves out capture through excited or hydrogen-like states, other vibrations, Auger capture and light, so a real one can be far larger. The carrier is taken to be in its band, though many oxides trap holes by themselves. A host's atom between the sites, with an empty site beside it, has sometimes just swung aside by about 1 Å, with its bonds whole. A small v is a vacancy.", "notes_with_values_in_HSE06_unless_they_name_another_method": ["In this host HSE06 traps a hole with no defect, about 0.12 eV from its band's edge. So a defect binds one only by as much as its level is deeper than that.", "Some of these results are doubtful; see the notes after them."], "band_gap_eV": {"HSE06": 2.6, "DD-r²SCAN": 3.52, "HISS": 3.55, "r²SCAN": 1.67}, "level_above_valence_band_eV": {"HSE06": 1.01, "DD-r²SCAN": 1.58, "HISS": 1.55, "r²SCAN": 0.53}, "distance_between_the_minima_u½Å": {"HSE06": 3.18, "DD-r²SCAN": 3.38, "HISS": 3.62, "r²SCAN": 1.39}, "longest_move_of_an_atom_Å": {"HSE06": 0.23, "DD-r²SCAN": 0.24, "HISS": 0.25, "r²SCAN": 0.1}, "part_of_each_relaxation_energy_from_ions_beyond_the_cell_eV": 0.22, "states": [{"charge": 0, "net_spin_μB": 1, "structure_in_HSE06": "One Ga lies on a 6-fold site of In, with 6 O at 1.97 to 2.12 Å. One Zn lies on a 6-fold site of In, with 5 O at 2.00 to 2.30 Å. Those two atoms are 3.57 Å apart.", "relaxation_is_a_rough_one_from_an_extended_curve_in": "r²SCAN", "relaxation_energy_eV": {"HSE06": 0.77, "DD-r²SCAN": 1.01, "HISS": 1.24, "r²SCAN": 0.43}, "phonon_energy_meV": {"HSE06": 26, "DD-r²SCAN": 27, "HISS": 27, "r²SCAN": 31}, "Huang_Rhys_factor": {"HSE06": 24.0, "DD-r²SCAN": 32.0, "HISS": 40.0, "r²SCAN": 9.8}}, {"charge": -1, "net_spin_μB": 0, "structure_in_HSE06": "One Ga lies on a 6-fold site of In, with 6 O at 1.99 to 2.10 Å. One Zn lies on a 6-fold site of In, with 6 O at 2.08 to 2.31 Å. Those two atoms are 3.30 Å apart.", "relaxation_energy_eV": {"HSE06": 1.18, "DD-r²SCAN": 1.29, "HISS": 1.39, "r²SCAN": 0.51}, "phonon_energy_meV": {"HSE06": 30, "DD-r²SCAN": 30, "HISS": 29, "r²SCAN": 36}, "Huang_Rhys_factor": {"HSE06": 36.0, "DD-r²SCAN": 39.0, "HISS": 44.0, "r²SCAN": 11.0}}], "electron_capture": {"reaction": "Ga_In–Zn_In(0) + e⁻ → Ga_In–Zn_In(-1)", "centre": "neutral", "energy_released_eV": {"HSE06": 1.6, "DD-r²SCAN": 1.94, "HISS": 2.0, "r²SCAN": 1.14}, "barrier_on_the_curves_eV": {"HSE06": 0.04, "DD-r²SCAN": 0.09, "HISS": 0.07}, "Marcus's_barrier_eV": {"HSE06": 0.1, "DD-r²SCAN": 0.14, "HISS": 0.09, "r²SCAN": 0.24}, "emitted_light_eV": {"HSE06": 0.42, "DD-r²SCAN": 0.65, "HISS": 0.61, "r²SCAN": 0.63}, "its_width_at_0_K_eV": {"DD-r²SCAN": 0.49, "r²SCAN": 0.39}, "absorbed_light_that_frees_the_carrier_eV": {"HSE06": 2.37, "DD-r²SCAN": 2.94, "HISS": 3.24}, "doubts_on_the_cross_section": "In HSE06 the curves cross close to the minimum at which the coupling was taken, where a coupling that is linear in the move vanishes, so the cross-section may be off tenfold or more, mostly by being too small.", "direct_multiphonon_cross_section_at_300_K_cm²": {"HSE06": 3.8e-17, "DD-r²SCAN": 1.5e-17, "HISS": 2.1e-17}, "its_range_among_the_hybrids_in_decades": 0.4, "in_HSE06": {"coupling_eV_per_u½Å": 0.018, "coupling_taken_at": "Ga_In–Zn_In(0)", "Sommerfeld_factor_at_300_K": 1.0, "coefficient_at_300_K_cm³_per_s": 9.4e-10, "cross_section_cm²": {"150 K": 3e-17, "450 K": 4.1e-17}, "its_activation_energy_near_300_K_eV": 0.01}}, "hole_capture": {"reaction": "Ga_In–Zn_In(-1) + h⁺ → Ga_In–Zn_In(0)", "centre": "attractive", "energy_released_eV": {"HSE06": 1.01, "DD-r²SCAN": 1.58, "HISS": 1.55, "r²SCAN": 0.53}, "barrier_rests_on_an_extended_curve_in": "HSE06, HISS and r²SCAN", "barrier_on_the_curves_eV": {"HSE06": 0.01, "DD-r²SCAN": "not found, as the level stops moving", "HISS": 0.01, "r²SCAN": 0.01}, "Marcus's_barrier_eV": {"HSE06": 0.0, "DD-r²SCAN": 0.04, "HISS": 0.01, "r²SCAN": 0.0}, "emitted_light_eV": {"HSE06": 0.24, "DD-r²SCAN": 0.58, "HISS": 0.31}, "absorbed_light_that_frees_the_carrier_eV": {"HSE06": 2.19, "DD-r²SCAN": 2.87, "HISS": 2.94, "r²SCAN": 1.04}, "doubts_on_the_cross_section": "A value over 8.5e-15 cm² passes what s-wave scattering allows at 300 K, so it only shows that the capture is very fast.", "direct_multiphonon_cross_section_at_300_K_cm²": {"HSE06": 2.3e-13, "HISS": 1.9e-13}, "its_range_among_the_hybrids_in_decades": 0.1, "in_HSE06": {"coupling_eV_per_u½Å": 0.01, "coupling_taken_at": "Ga_In–Zn_In(0)", "Sommerfeld_factor_at_300_K": 33.0, "coefficient_at_300_K_cm³_per_s": 1.2e-06, "cross_section_cm²": {"150 K": 4.7e-13, "450 K": 1.5e-13}, "its_activation_energy_near_300_K_eV": -0.03}}, "agreement_between_methods": {"the_level_lies": {"in the gap's lower half": "HSE06, DD-r²SCAN, HISS and r²SCAN"}, "the_lower_barrier_on_the_curves_is": {"neither, within 0.05 eV or both too high": "HSE06", "the hole's": "HISS and r²SCAN"}, "the_electron's_capture_is": {"inverted": "HSE06, DD-r²SCAN, HISS and r²SCAN"}, "the_hole's_capture_is": {"inverted": "HSE06, DD-r²SCAN, HISS and r²SCAN"}, "range_of_λ_among_the_hybrids_as_percent_of_its_mean": 29}, "atoms_in_HSE06": {"orbital_that_takes_the_carrier": "By Löwdin's projections at x = 0.5 and one k-point, which can make like atoms differ, it has 65% on O8 (mostly p), 7% on O1 (mostly p) and 6% on O11 (mostly p), and 3% on the half of the atoms that is furthest from the defect.", "bonds_and_near_distances_that_change_most_Å_from_0_to_-1": ["O8–Zn1 2.658 → 2.262", "O8–In1 2.307 → 2.178", "O8–Ga1 2.123 → 1.998", "O3–Zn1 2.003 → 2.126", "O2–Ga1 1.978 → 2.098", "In2–O12 2.188 → 2.273"], "columns": "atom | place at x = 0, in Å from the defect's middle | move to x = 1, in Å | moments at x = 0 and 1, in μB | Bader charges likewise", "nearest_atoms": ["Ga1 | -1.16 0.00 1.35 | 0.06 -0.07 -0.12 | 0.00 0.00 | 2.01 2.01", "Zn1 | 1.16 0.00 -1.35 | -0.11 -0.08 0.10 | 0.01 0.00 | 1.36 1.38", "O1 | 0.17 1.10 0.41 | 0.00 0.12 0.03 | 0.05 0.00 | -1.29 -1.32", "O2 | -2.03 1.27 2.59 | 0.01 -0.02 -0.01 | 0.00 0.00 | -1.32 -1.32", "O3 | 2.62 0.90 -2.39 | -0.03 -0.02 0.02 | 0.00 0.00 | -1.31 -1.30", "O4 | 2.46 -1.04 -0.16 | 0.09 0.01 -0.01 | 0.02 0.00 | -1.29 -1.30", "O5 | -2.47 -1.36 2.16 | -0.01 -0.02 -0.01 | 0.01 0.00 | -1.31 -1.32", "O6 | -2.46 0.78 -0.04 | 0.01 0.00 -0.02 | 0.00 0.00 | -1.32 -1.32", "O7 | 0.16 -0.95 2.62 | -0.01 0.00 0.00 | 0.00 0.00 | -1.32 -1.32", "O8 | -0.44 -1.55 0.09 | 0.15 0.14 -0.10 | 0.80 0.00 | -0.81 -1.32", "O9 | -0.13 1.32 -2.43 | -0.03 -0.01 0.01 | 0.00 0.00 | -1.31 -1.31", "O10 | 0.29 -1.43 -2.72 | -0.02 -0.02 -0.09 | 0.02 0.00 | -1.30 -1.31", "In1 | 1.41 -2.23 1.29 | -0.07 0.03 -0.09 | 0.00 0.00 | 1.97 1.96", "In2 | -1.17 -2.63 -1.69 | 0.04 0.06 0.11 | 0.00 0.00 | 1.97 1.97", "O11 | -2.07 -3.71 -0.08 | -0.04 -0.05 0.00 | 0.06 0.00 | -1.29 -1.31", "O12 | -2.58 -3.83 -2.85 | 0.02 0.02 0.02 | 0.00 0.00 | -1.31 -1.32"]}, "curves_in_HSE06": {"columns": "x | Q in u½Å | the cell's energy in eV above its own minimum, of Ga_In–Zn_In(0) | of Ga_In–Zn_In(-1). Brackets mark a point that the curve leaves out, as one charge's electrons are changing their state there or before it, and a dash one that wasn't obtained.", "points": ["-1.66 | -5.29 | 2.605 | (5.850)", "-1.23 | -3.92 | 1.405 | 4.304", "-0.82 | -2.61 | 0.609 | 2.978", "-0.42 | -1.35 | 0.158 | 1.880", "0.00 | 0.00 | 0.000 | 0.958", "0.25 | 0.79 | 0.050 | 0.550", "0.50 | 1.59 | 0.188 | 0.250", "0.75 | 2.38 | 0.381 | 0.064", "1.00 | 3.18 | (0.551) | 0.000", "1.37 | 4.36 | (0.776) | 0.154", "1.72 | 5.48 | (1.274) | 0.627", "2.06 | 6.54 | (2.099) | 1.441", "2.37 | 7.53 | (3.325) | 2.662"]}, "host_crystal": {"primitive_cell_Å": ["5.0785 5.0785 5.0785", "5.0785 -5.0785 -5.0785", "-5.0785 5.0785 -5.0785"], "supercell_matrix": [[-1, 1, 0], [-1, -1, -2], [-1, -2, -1]], "nearest_image_Å": 14.4, "means_over_directions_in_r²SCAN": {"optical_permittivity": 4.31, "static_permittivity": 10.5, "mean_longitudinal_optical_phonon_meV": 70}, "masses_of_one_band_and_valley_in_HSE06": {"electron": {"density_of_states": 0.22, "harmonic_mean": 0.22}, "hole": {"density_of_states": 5.0, "harmonic_mean": 4.4}}}, "notes_on_the_results": {"notes_with_values_in_HSE06_unless_they_name_another_method": ["The search for starts, in HSE06 or r²SCAN, met a state well under its own lowest Ga_In–Zn_In(0), at this charge or another, in which the host had rearranged further or another defect had formed. That state wasn't taken as a start.", "In HSE06 and DD-r²SCAN the carrier changes its orbital on the defect between the minima. The curves keep to one orbital, so barriers beyond that change are less sure.", "In DD-r²SCAN the level stops moving along the line before it reaches the valence band. An excited state, which an extended curve may follow, or other motions could still take it there, so this doesn't show that holes are captured slowly.", "In HISS the curves leave out one or more points at or between the minima, from where the energy or slope breaks from their trend, so barriers beyond that are less sure.", "In r²SCAN an atom ended over 0.25 Å from its start, so the values are for another structure than HSE06's."]}, "run_times": ["HSE06 relaxation and search for lower electronic states in our DFT code, 3 runs (160 atoms): 23 to 35 s each on one H100.", "HSE06 in our DFT code: both charges' relaxations, the points of both curves, and the searches for lower electronic states (160 atoms): 265 s on one H100.", "HSE06 relaxation of the perfect supercell, and band edges in the primitive cell, in our DFT code (160 atoms): 18 s on one H200.", "HSE06 electron–phonon couplings with the band edges in our DFT code (160 atoms): 240 s on one H100.", "DD-r²SCAN in our DFT code: both charges' relaxations, the points of both curves, and the searches for lower electronic states (160 atoms): 336 s on one H100.", "DD-r²SCAN relaxation of the perfect supercell, and band edges in the primitive cell, in our DFT code (160 atoms): 17 s on one H100.", "HISS in our DFT code: both charges' relaxations, the points of both curves, and the searches for lower electronic states (160 atoms): 333 s on one H100.", "HISS relaxation of the perfect supercell, and band edges in the primitive cell, in our DFT code (160 atoms): 38 s on one H200.", "r²SCAN in our DFT code: both charges' relaxations, the points of both curves, and the searches for lower electronic states (160 atoms): 1,275 s on 32 vCPUs (AMD EPYC 9755).", "r²SCAN relaxation of the perfect supercell, and band edges in the primitive cell, in our DFT code (160 atoms): 28 s on 32 vCPUs (AMD EPYC)."]}